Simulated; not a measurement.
{"formula": "Ca2MgPd4Ga3", "space_group": "P-4m2", "property": "plasma frequency and Fermi velocity", "method": {"name": "r²SCAN", "program": "The DFT code and BoltzTraP2 26.3.1", "known_error": "In our tests on 28 metals, its plasma frequencies missed the measured ones by 13% in the median and were mostly too high, most of all in the magnets Fe and FeSn, at 1.7 and 2.6 times the measured."}, "notes": ["BoltzTraP2 interpolated the bands from 276 irreducible k-points. The sums over the Fermi surface are at 300 K, without spin–orbit coupling. The plasma frequency is Drude's, unscreened. All electrons are taken to have one mean free path λ, which isn't calculated. Correlations that make electrons heavier are left out."], "structure": {"cell": {"a": 4.123, "c": 11.171}, "sites": [["Ca", "2g", 0, 0.5, 0.2541], ["Mg", "1a", 0, 0, 0], ["Pd", "1c", 0.5, 0.5, 0.5], ["Pd", "1d", 0, 0, 0.5], ["Pd", "2g", 0, 0.5, 0.8538], ["Ga", "1b", 0.5, 0.5, 0], ["Ga", "2g", 0, 0.5, 0.6297]], "relaxed_in": "r²SCAN", "starting_structure": "a calculated one from the Alexandria database"}, "values": {"plasma_frequency_eV": 4.37, "rms_fermi_velocity_1e5_m_per_s": 5.87, "resistivity_times_mean_free_path_1e-16_ohm_m2": 16.5, "lowest_plasma_frequency_eV": 4.33, "highest_plasma_frequency_eV": 4.39, "resistivity_times_mean_free_path_along_best_axis_1e-16_ohm_m2": 15.1, "resistivity_times_mean_free_path_along_worst_axis_1e-16_ohm_m2": 20.3}, "ground_state": {"method": "r²SCAN", "program": "dft", "energy_above_hull_meV_per_atom": 16, "magnetic_order": "none"}, "notes_on_the_results": {"notes": ["The plasma frequency is 4.39 eV in the ab plane and 4.33 along c, with a root mean square of 4.37. On their own k-mesh, these sums have 0.40 states per eV and atom at the Fermi level.", "The resistivity times λ is 15.1 × 10⁻¹⁶ Ω m² in the ab plane and 20.3 along c, with a harmonic mean of 16.5."]}, "run_times": {"this_property": ["r²SCAN single point with band energies (10 atoms, 256 k-points, bands at 50 k-points): 27 s on 4 vCPUs (AMD EPYC).", "r²SCAN single point with band energies, 4 runs (10 atoms, 256 k-points): from 14 s (bands at 115 k-points) to 36 s (bands at 320 k-points) on 16 vCPUs (AMD EPYC), summing to 1.7 min.", "BoltzTraP2, band interpolation and Boltzmann transport, 3 runs (10 atoms, 10 bands): from 8 s (115 irreducible k-points) to 12 s (276 irreducible k-points) on 4 vCPUs (AMD EPYC), summing to 30 s.", "Together these used 31 vCPU-minutes."]}}